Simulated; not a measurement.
{"formula": "Co3Al2Si3O12", "space_group": "Ia-3d", "property": "relaxed structure and ground state", "method": {"name": "vdW-DF3-opt2", "program": "VASP 6.6.1", "in_general": "The crystal is relaxed with density functional theory in VASP, a plane-wave PAW code, using vdW-DF3-opt2, a nonlocal van der Waals functional, with spin. DFT starts from a learned potential's guess (PET-MAD or PET-OMat) where that lies near the starting structure, and from the starting structure too where the guess goes far. A few collinear magnetic orders are tried wherever a moment survives, and the relaxation keeps the starting symmetry unless such an order lowers it. All this is at 0 K, for perfectly ordered crystals, without zero-point energy, spin–orbit coupling or a Hubbard U. VASP gives the energies, forces and stresses, and our own optimiser moves the atoms and the cell, with the stress corrected for the finite cutoff.", "caveats": ["This functional's exchange is a GGA's, which makes a magnetic insulator's gap far too narrow, or closes it. In our test rev-vdW-DF2 gave NiCl₂ 1.0 eV, where HSE06 gave 4.2."]}, "notes": ["This functional's exchange is a GGA's, which makes a magnetic insulator's gap far too narrow, or closes it. In our test rev-vdW-DF2 gave NiCl₂ 1.0 eV, where HSE06 gave 4.2."], "structure": {"cell": {"a": 11.469}, "sites": [["Co", "24c", 0.125, 0, 0.25], ["Al", "16a", 0, 0, 0], ["Si", "24d", 0.375, 0, 0.25], ["O", "96h", 0.0335, 0.0528, 0.6527]], "relaxed_in": "vdW-DF3-opt2", "starting_structure": "a measured one from the Crystallography Open Database", "before_relaxation": {"space_group": "Ia-3d", "cell": {"a": 11.46}, "sites": [["Co", "24c", 0.125, 0, 0.25], ["Al", "16a", 0, 0, 0], ["Si", "24d", 0.375, 0, 0.25], ["O", "96h", 0.0336, 0.0512, 0.6529]]}}, "values": {"volume_Å3_per_atom": 9.43, "density_g_per_cm3": 4.46, "formation_energy_eV_per_atom": -2.32, "band_gap_eV": 0.93, "least_direct_gap_eV": 0.93, "magnetic_order": "antiferromagnetic", "net_spin_moment_μB_per_formula_unit": 0.0, "largest_atomic_spin_moment_μB": 2.54}, "measured": ["Measured at an unlisted temperature: a = 11.460 Å (Ross et al., American Mineralogist 81, 61, 1996; COD 9001715). The relaxed volume is 0.2% larger. In the measured cell, the relaxed fractional coordinates put every atom within 0.02 Å of its measured place."], "notes_on_the_results": {"notes": ["Relaxed Co₃Al₂Si₃O₁₂: space group Ia-3d, 80 atoms in the primitive cell, 9.43 Å³ per atom, 4.46 g/cm³", "Neighbours: Co has 8 O (4 at 2.22 and 4 at 2.32 Å). Al has 6 O at 1.89 Å [AlO₆ octahedron]. Si has 4 O at 1.65 Å [SiO₄ tetrahedron, angles 101 to 114°]. O has 1 Si at 1.65 Å, 1 Al at 1.89 Å (Si–O–Al 130°) and 2 Co at 2.22 and 2.32 Å. The shortest Co–Si distance is 2.87 Å, Co–Al 3.21 Å, Al–Si 3.21 Å, Co–Co 3.51 Å and Si–Si 3.51 Å.", "Formation energy: −2.320 eV per atom, from ferromagnetic hcp Co (space group P6_3/mmc), fcc Al (space group Fm-3m), Si (space group Fd-3m) and O₂ molecules.", "Magnetism: antiferromagnetic, with no net moment. Spins are parallel out to 3.51 Å, and opposed in all of the Co–Co pairs at 5.36 Å and in all at 5.73 Å. The moments within atomic spheres, whose radii are about 0.4 of each atom's shortest bond and so grow with it, are Co ±2.54, O ±0.07 μB. A doubled cell would be over our limit of 80 atoms, so spins that are one cell apart were parallel in every start.", "This is the lowest state found from four collinear starts. On the structure relaxed from parallel spins, rougher runs with fewer k-points give the states these energies in meV per Co, by the share of Co–Co pairs that are opposed: this order (none at 3.51 Å and all at 5.36 Å), −5.2; parallel, 0; half at 3.51 Å and half at 5.36 Å, +0.5; no moments, +1796. With the full k-points, and relaxed only where that promised a gain, this state lies 5.2 meV per Co below parallel spins. Relaxing this order promised next to no gain, so its structure is the one to which the parallel start relaxed. In the list, the state at +1796 is a metal.", "Band gap (vdW-DF3-opt2): 0.93 eV, direct, at H."]}, "run_times": {"this_calculation": ["The learned potential PET-OMat, first guess at the structure, which DFT may not use (80 atoms): 12 s on 4 vCPUs (Intel Xeon).", "VASP, vdW-DF3-opt2 single point, 8 runs (80 atoms): from 4.2 min (3×3×3 k-mesh, light settings) to 23 min (32 k-points, spin-polarised) on 32 vCPUs, summing to 90 min.", "The learned potential PET-OMat, finite-difference Hessian to precondition DFT's relaxation (80 atoms): 15 s on 4 vCPUs (AMD EPYC).", "VASP, vdW-DF3-opt2 relaxation (80 atoms, 3×3×3 k-mesh, spin-polarised, 4 steps): 62 min on 32 vCPUs (AMD EPYC).", "VASP, vdW-DF3-opt2 single point with band energies (80 atoms, 3×3×3 k-mesh, bands at 22 k-points, spin-polarised): 61 min on 32 vCPUs (AMD EPYC).", "Together these used 114 vCPU-hours."]}}